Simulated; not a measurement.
{"formula": "Mg2Sn", "space_group": "Fm-3m", "property": "the electronic and static permittivities, Born charges and optical vibrations at Γ", "method": {"name": "the dielectric response, starting from the crystal as relaxed in r²SCAN+D3", "program": "our DFT code", "run_in": "r²SCAN+D3", "as_run": ["Our DFT code calculated the response to a field and the vibrations at Γ by perturbation theory in r²SCAN+D3, for the relaxed crystal. The k-mesh may be coarse for the vibrations. It wasn't refined further, since a small error in their forces would change the static permittivity by under 4%."], "by_quantity": ["birefringence: r²SCAN+D3, of the electrons alone, at long wavelengths; in size", "refractive index: r²SCAN+D3, of the electrons alone, at long wavelengths"], "in_general": "Perturbation theory gives the electronic permittivity and, except in most magnets, the Born charges. Where it can't take the ground state's functional, another stands in. Harmonic vibrations give the ions' part. Against measurements, r²SCAN's electronic permittivity was typically 5% off (HSE06's 2%), at worst 31% high or 66% low, and the top frequency 3%. Across 120 crystals, r²SCAN's static permittivity was typically 4% off below 20, and 21% above. Our DFT code gives the electrons' response and force constants. A repeat uses VASP. Our own scripts take slopes where runs give only forces or Berry phases, impose symmetry and sum rules, find the modes, and apply Gonze and Lee's formulas."}, "caution": "Some of these results are doubtful; see the notes after them.", "values": {"electronic_permittivity": 14.86, "static_permittivity": 21.2, "refractive_index": 3.855, "birefringence": 0, "lowest_optical_vibration_at_Γ_in_cm⁻¹": 200, "highest_vibration_at_Γ_without_the_longitudinal_shift_in_cm⁻¹": 231, "highest_vibration_at_Γ_with_the_longitudinal_shift_in_cm⁻¹": 239}, "structure": {"cell": {"a": 6.716}, "sites": [["Mg", "8c", 0.25, 0.25, 0.25], ["Sn", "4a", 0, 0, 0]], "relaxed_in": "r²SCAN+D3", "starting_structure": "a measured one from the Crystallography Open Database"}, "notes_on_the_results": {"notes": ["Our DFT code calculated the response to a field and the vibrations at Γ by perturbation theory in r²SCAN+D3, for the relaxed crystal. The k-mesh may be coarse for the vibrations. It wasn't refined further, since a small error in their forces would change the static permittivity by under 4%.", "Electronic permittivity ε∞, with the ions held: 14.86. Well below the gap and above the vibrations, the mean gives a refractive index of 3.855.", "Born charges in e, as means over directions: Mg +1.84, Sn −3.68.", "Static permittivity, with the ions free and the cell held: 21.2. The ions' part comes from the vibration at 200 cm⁻¹, whose kinetic energy is 71% Mg and 29% Sn.", "Optical vibrations at Γ, without the longitudinal shift, in cm⁻¹: 200* (×3), 231 (×3). Those marked * are infrared-active. The lowest one's kinetic energy is 71% Mg and 29% Sn, and the highest one's 100% Mg. With the field that a long polar wave brings, the highest frequency in any direction is 239 cm⁻¹, and that vibration's kinetic energy is 71% Mg and 29% Sn."]}, "run_times": {"this_calculation": ["Our DFT code, r²SCAN+D3 DFPT Γ-point phonons, permittivity and Born charges with their ground state (3 atoms, 6×6×6 k-mesh, 8×8×8 non-uniform k-mesh for the field's response in a reduced basis): 35 s on 4 vCPUs (AMD EPYC)."]}}